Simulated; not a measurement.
{"formula": "CsFeCl3·2H2O", "space_group": "Pcca", "property": "infrared spectrum", "method": {"name": "r²SCAN+U (U = 2.5 eV on Fe), from the harmonic vibrations at Γ and the Born charges, with those charges from Berry phases, and with the electronic permittivity in HSE06", "program": "dft", "known_error": "In our tests of r²SCAN on 200 measured infrared and Raman lines of 41 crystals, half of the frequencies were within 1.6% and nine in ten within 7%, soft ones worst, but no intensity was compared with a measurement; none of those tests was on a magnet."}, "notes": ["By symmetry, the optical modes are 15Ag + 16B1g + 17B2g + 18B3g, seen in Raman spectra alone; 15B1u + 16B2u + 17B3u, seen in infrared spectra alone; and 15Au, seen in neither.", "Only a few kinds of bond are examined in naming a mode's motion, so it may also stretch others.", "The lines are at their harmonic, transverse frequencies, and a negative one is imaginary. Stability away from Γ wasn't calculated. Intensities are areas, averaged over directions and for a mole of the formula as it's written. A relative one has the largest as 100, and is null where symmetry forbids the line. Brackets give the direction of the field that is absorbed. Only the main shares of the kinetic energy are given.", "Harmonic stretches of bonds to H lie several per cent above the real ones.", "The remaining notes are on the crystal's structure and ground state.", "In our tests on five chlorides and bromides, the gap in r²SCAN with a U was up to 1.5 eV too narrow.", "r²SCAN+U can choose the wrong magnetic order, or give one to a crystal that really has none."], "caution": "Some of these results are doubtful; see the notes after them.", "values": {"infrared_active_lines": 48, "strongest_line_cm-1": null, "as_calculated_for_the_unstable_structure": {"strongest_line_cm-1": 3529, "its_intensity_km_per_mol": 1943, "total_intensity_km_per_mol": 7177, "highest_polar_longitudinal_frequency_cm-1": 3557, "lines": [{"frequency_cm-1": -85, "symmetry": "B1u (∥ c)", "relative_intensity": 6, "raman_active": false, "kinetic_energy": "Cl 64%, O 24%"}, {"frequency_cm-1": -82, "symmetry": "B1g", "relative_intensity": null, "raman_active": true, "kinetic_energy": "Cl 73%"}, {"frequency_cm-1": -76, "symmetry": "B3g", "relative_intensity": null, "raman_active": true, "kinetic_energy": "Cl 67%, O 22%"}, {"frequency_cm-1": 20, "symmetry": "B3u (∥ a)", "relative_intensity": 0, "raman_active": false, "kinetic_energy": "Cl 44%, O 24%, Fe 16%"}, {"frequency_cm-1": 29, "symmetry": "B3g", "relative_intensity": null, "raman_active": true, "kinetic_energy": "Cs 90%"}, {"frequency_cm-1": 34, "symmetry": "B3u (∥ a)", "relative_intensity": 0, "raman_active": false, "kinetic_energy": "Cs 70%"}, {"frequency_cm-1": 35, "symmetry": "B2g", "relative_intensity": null, "raman_active": true, "kinetic_energy": "Cs 52%, Cl 25%"}, {"frequency_cm-1": 42, "symmetry": "Ag", "relative_intensity": null, "raman_active": true, "kinetic_energy": "Cs 96%"}, {"frequency_cm-1": 44, "symmetry": "B2u (∥ b)", "relative_intensity": 0, "raman_active": false, "kinetic_energy": "Cs 90%"}, {"frequency_cm-1": 46, "symmetry": "B1g", "relative_intensity": null, "raman_active": true, "kinetic_energy": "Cs 60%, Cl 24%"}, {"frequency_cm-1": 46, "symmetry": "B3g", "relative_intensity": null, "raman_active": true, "kinetic_energy": "Cs 43%, Cl 29%, Fe 15%"}, {"frequency_cm-1": 46, "symmetry": "B2g", "relative_intensity": null, "raman_active": true, "kinetic_energy": "Cs 81%"}, {"frequency_cm-1": 48, "symmetry": "Au", "relative_intensity": null, "raman_active": false, "kinetic_energy": "Cs 90%"}, {"frequency_cm-1": 55, "symmetry": "B1u (∥ c)", "relative_intensity": 0, "raman_active": false, "kinetic_energy": "Cs 57%, Cl 18%, Fe 18%"}, {"frequency_cm-1": 68, "symmetry": "B3g", "relative_intensity": null, "raman_active": true, "kinetic_energy": "Cs 53%, Cl 21%"}, {"frequency_cm-1": 70, "symmetry": "B3u (∥ a)", "relative_intensity": 0, "raman_active": false, "kinetic_energy": "Cs 73%"}, {"frequency_cm-1": 74, "symmetry": "Au", "relative_intensity": null, "raman_active": false, "kinetic_energy": "Cl 41%, Fe 28%, O 21%"}, {"frequency_cm-1": 75, "symmetry": "B1g", "relative_intensity": null, "raman_active": true, "kinetic_energy": "Cl 49%, Cs 23%, O 19%"}, {"frequency_cm-1": 75, "symmetry": "B3u (∥ a)", "relative_intensity": 0, "raman_active": false, "kinetic_energy": "Cl 36%, Fe 31%, O 29%"}, {"frequency_cm-1": 77, "symmetry": "Ag", "relative_intensity": null, "raman_active": true, "kinetic_energy": "Cl 38%, Fe 36%, O 24%"}, {"frequency_cm-1": 78, "symmetry": "B2g", "relative_intensity": null, "raman_active": true, "kinetic_energy": "Cs 62%, Cl 19%"}, {"frequency_cm-1": 80, "symmetry": "B2u (∥ b)", "relative_intensity": 2, "raman_active": false, "kinetic_energy": "Cs 62%, Cl 22%"}, {"frequency_cm-1": 81, "symmetry": "B3g", "relative_intensity": null, "raman_active": true, "kinetic_energy": "Cl 61%, O 21%"}, {"frequency_cm-1": 94, "symmetry": "B1u (∥ c)", "relative_intensity": 2, "raman_active": false, "kinetic_energy": "Cl 65%, O 30%"}, {"frequency_cm-1": 102, "symmetry": "B1g", "relative_intensity": null, "raman_active": true, "kinetic_energy": "Cl 48%, Fe 26%, O 24%"}, {"frequency_cm-1": 103, "symmetry": "B3g", "relative_intensity": null, "raman_active": true, "kinetic_energy": "Cl 72%, Fe 20%"}, {"frequency_cm-1": 105, "symmetry": "B2u (∥ b)", "relative_intensity": 0, "raman_active": false, "kinetic_energy": "Cl 72%, O 20%"}, {"frequency_cm-1": 110, "symmetry": "B3g", "relative_intensity": null, "raman_active": true, "kinetic_energy": "Fe 50%, Cl 39%"}, {"frequency_cm-1": 110, "symmetry": "B3u (∥ a)", "relative_intensity": 0, "raman_active": false, "kinetic_energy": "Cl 88%"}, {"frequency_cm-1": 110, "symmetry": "Ag", "relative_intensity": null, "raman_active": true, "kinetic_energy": "Cl 74%, O 20%"}, {"frequency_cm-1": 111, "symmetry": "B2g", "relative_intensity": null, "raman_active": true, "kinetic_energy": "Cl 88%"}, {"frequency_cm-1": 114, "symmetry": "B1g", "relative_intensity": null, "raman_active": true, "kinetic_energy": "Cl 66%, O 28%"}, {"frequency_cm-1": 120, "symmetry": "Au", "relative_intensity": null, "raman_active": false, "kinetic_energy": "Cl 92%"}, {"frequency_cm-1": 124, "symmetry": "B3u (∥ a)", "relative_intensity": 0, "raman_active": false, "kinetic_energy": "Cl 74%, Fe 19%"}, {"frequency_cm-1": 126, "symmetry": "B1u (∥ c)", "relative_intensity": 0, "raman_active": false, "kinetic_energy": "Cl 52%, Fe 36%"}, {"frequency_cm-1": 127, "symmetry": "B2u (∥ b)", "relative_intensity": 0, "raman_active": false, "kinetic_energy": "Cl 88%"}, {"frequency_cm-1": 132, "symmetry": "B1g", "relative_intensity": null, "raman_active": true, "kinetic_energy": "Fe 61%, Cl 18%, O 17%"}, {"frequency_cm-1": 132, "symmetry": "B2g", "relative_intensity": null, "raman_active": true, "kinetic_energy": "Cl 89%"}, {"frequency_cm-1": 133, "symmetry": "B1u (∥ c)", "relative_intensity": 3, "raman_active": false, "kinetic_energy": "Cl 45%, Fe 30%, O 20%"}, {"frequency_cm-1": 134, "symmetry": "Ag", "relative_intensity": null, "raman_active": true, "kinetic_energy": "Cl 91%"}, {"frequency_cm-1": 140, "symmetry": "Au", "relative_intensity": null, "raman_active": false, "kinetic_energy": "Cl 63%, O 19%, Fe 15%"}, {"frequency_cm-1": 145, "symmetry": "B3u (∥ a)", "relative_intensity": 4, "raman_active": false, "kinetic_energy": "Cl 50%, Fe 39%"}, {"frequency_cm-1": 145, "symmetry": "B3g", "relative_intensity": null, "raman_active": true, "kinetic_energy": "Cl 49%, O 29%, Fe 16%"}, {"frequency_cm-1": 145, "symmetry": "Ag", "relative_intensity": null, "raman_active": true, "kinetic_energy": "Cl 71%, Fe 20%"}, {"frequency_cm-1": 146, "symmetry": "B2g", "relative_intensity": null, "raman_active": true, "kinetic_energy": "Cl 64%, Fe 19%"}, {"frequency_cm-1": 153, "symmetry": "B2u (∥ b)", "relative_intensity": 1, "raman_active": false, "kinetic_energy": "Cl 76%"}, {"frequency_cm-1": 157, "symmetry": "B1g", "relative_intensity": null, "raman_active": true, "kinetic_energy": "O 48%, Cl 35%"}, {"frequency_cm-1": 158, "symmetry": "Au", "relative_intensity": null, "raman_active": false, "kinetic_energy": "Cl 77%, O 20%"}, {"frequency_cm-1": 164, "symmetry": "B3u (∥ a)", "relative_intensity": 0, "raman_active": false, "kinetic_energy": "O 49%, Cl 44%"}, {"frequency_cm-1": 173, "symmetry": "B3g", "relative_intensity": null, "raman_active": true, "kinetic_energy": "Cl 61%, O 23%"}, {"frequency_cm-1": 176, "symmetry": "B1u (∥ c)", "relative_intensity": 3, "raman_active": false, "kinetic_energy": "Cl 58%, O 33%"}, {"frequency_cm-1": 178, "symmetry": "B2g", "relative_intensity": null, "raman_active": true, "kinetic_energy": "O 53%, Cl 41%", "motion": "shifts H₂O groups"}, {"frequency_cm-1": 179, "symmetry": "B2u (∥ b)", "relative_intensity": 0, "raman_active": false, "kinetic_energy": "Cl 80%"}, {"frequency_cm-1": 182, "symmetry": "Ag", "relative_intensity": null, "raman_active": true, "kinetic_energy": "O 73%", "motion": "shifts H₂O groups"}, {"frequency_cm-1": 187, "symmetry": "B2u (∥ b)", "relative_intensity": 2, "raman_active": false, "kinetic_energy": "O 53%, Fe 35%", "motion": "shifts H₂O groups"}, {"frequency_cm-1": 188, "symmetry": "Au", "relative_intensity": null, "raman_active": false, "kinetic_energy": "O 52%, Fe 25%, Cl 18%", "motion": "shifts H₂O groups"}, {"frequency_cm-1": 195, "symmetry": "B2g", "relative_intensity": null, "raman_active": true, "kinetic_energy": "Cl 46%, Fe 28%, O 23%"}, {"frequency_cm-1": 205, "symmetry": "B1u (∥ c)", "relative_intensity": 0, "raman_active": false, "kinetic_energy": "Cl 46%, Fe 31%, O 21%"}, {"frequency_cm-1": 206, "symmetry": "B3g", "relative_intensity": null, "raman_active": true, "kinetic_energy": "O 43%, Cl 26%, Fe 23%"}, {"frequency_cm-1": 208, "symmetry": "B1g", "relative_intensity": null, "raman_active": true, "kinetic_energy": "Cl 49%, Fe 40%"}, {"frequency_cm-1": 209, "symmetry": "Au", "relative_intensity": null, "raman_active": false, "kinetic_energy": "Cl 45%, O 38%"}, {"frequency_cm-1": 210, "symmetry": "Ag", "relative_intensity": null, "raman_active": true, "kinetic_energy": "Cl 70%, Fe 21%"}, {"frequency_cm-1": 213, "symmetry": "B3u (∥ a)", "relative_intensity": 0, "raman_active": false, "kinetic_energy": "Cl 48%, O 29%, Fe 18%"}, {"frequency_cm-1": 215, "symmetry": "B2g", "relative_intensity": null, "raman_active": true, "kinetic_energy": "O 65%, Cl 24%", "motion": "shifts H₂O groups"}, {"frequency_cm-1": 216, "symmetry": "B2u (∥ b)", "relative_intensity": 0, "raman_active": false, "kinetic_energy": "O 63%, Cl 26%", "motion": "shifts H₂O groups"}, {"frequency_cm-1": 216, "symmetry": "B1u (∥ c)", "relative_intensity": 0, "raman_active": false, "kinetic_energy": "O 53%, Fe 25%", "motion": "shifts H₂O groups"}, {"frequency_cm-1": 223, "symmetry": "Ag", "relative_intensity": null, "raman_active": true, "kinetic_energy": "O 53%, Cl 36%", "motion": "shifts H₂O groups"}, {"frequency_cm-1": 228, "symmetry": "Au", "relative_intensity": null, "raman_active": false, "kinetic_energy": "Cl 54%, O 38%"}, {"frequency_cm-1": 232, "symmetry": "B1g", "relative_intensity": null, "raman_active": true, "kinetic_energy": "O 49%, Cl 25%", "motion": "shifts H₂O groups"}, {"frequency_cm-1": 238, "symmetry": "B2g", "relative_intensity": null, "raman_active": true, "kinetic_energy": "Cl 88%"}, {"frequency_cm-1": 240, "symmetry": "B3u (∥ a)", "relative_intensity": 8, "raman_active": false, "kinetic_energy": "Cl 54%, O 33%"}, {"frequency_cm-1": 240, "symmetry": "B2u (∥ b)", "relative_intensity": 0, "raman_active": false, "kinetic_energy": "Cl 87%"}, {"frequency_cm-1": 241, "symmetry": "B3g", "relative_intensity": null, "raman_active": true, "kinetic_energy": "Cl 58%, O 30%"}, {"frequency_cm-1": 318, "symmetry": "B3u (∥ a)", "relative_intensity": 0, "raman_active": false, "kinetic_energy": "O 65%, Fe 25%", "motion": "shifts H₂O groups"}, {"frequency_cm-1": 326, "symmetry": "B1u (∥ c)", "relative_intensity": 1, "raman_active": false, "kinetic_energy": "O 59%, Fe 26%", "motion": "shifts H₂O groups"}, {"frequency_cm-1": 329, "symmetry": "B3g", "relative_intensity": null, "raman_active": true, "kinetic_energy": "O 61%, Fe 24%", "motion": "shifts H₂O groups"}, {"frequency_cm-1": 330, "symmetry": "B1g", "relative_intensity": null, "raman_active": true, "kinetic_energy": "O 54%, Fe 31%", "motion": "shifts H₂O groups"}, {"frequency_cm-1": 353, "symmetry": "Ag", "relative_intensity": null, "raman_active": true, "kinetic_energy": "O 77%", "motion": "shifts H₂O groups"}, {"frequency_cm-1": 354, "symmetry": "B2u (∥ b)", "relative_intensity": 2, "raman_active": false, "kinetic_energy": "O 74%, Fe 15%", "motion": "shifts H₂O groups"}, {"frequency_cm-1": 356, "symmetry": "Au", "relative_intensity": null, "raman_active": false, "kinetic_energy": "O 75%", "motion": "shifts H₂O groups"}, {"frequency_cm-1": 358, "symmetry": "B2g", "relative_intensity": null, "raman_active": true, "kinetic_energy": "O 74%", "motion": "shifts H₂O groups"}, {"frequency_cm-1": 494, "symmetry": "B2u (∥ b)", "relative_intensity": 0, "raman_active": false, "kinetic_energy": "H 97%", "motion": "turns H₂O groups"}, {"frequency_cm-1": 498, "symmetry": "B2g", "relative_intensity": null, "raman_active": true, "kinetic_energy": "H 96%", "motion": "turns H₂O groups"}, {"frequency_cm-1": 502, "symmetry": "Au", "relative_intensity": null, "raman_active": false, "kinetic_energy": "H 97%", "motion": "turns H₂O groups"}, {"frequency_cm-1": 508, "symmetry": "B3g", "relative_intensity": null, "raman_active": true, "kinetic_energy": "H 95%", "motion": "turns H₂O groups"}, {"frequency_cm-1": 509, "symmetry": "B3u (∥ a)", "relative_intensity": 13, "raman_active": false, "kinetic_energy": "H 97%", "motion": "turns H₂O groups"}, {"frequency_cm-1": 510, "symmetry": "Ag", "relative_intensity": null, "raman_active": true, "kinetic_energy": "H 96%", "motion": "turns H₂O groups"}, {"frequency_cm-1": 521, "symmetry": "B1u (∥ c)", "relative_intensity": 4, "raman_active": false, "kinetic_energy": "H 94%", "motion": "turns H₂O groups"}, {"frequency_cm-1": 540, "symmetry": "B1g", "relative_intensity": null, "raman_active": true, "kinetic_energy": "H 95%", "motion": "turns H₂O groups"}, {"frequency_cm-1": 592, "symmetry": "B3u (∥ a)", "relative_intensity": 0, "raman_active": false, "kinetic_energy": "H 88%", "motion": "turns H₂O groups"}, {"frequency_cm-1": 620, "symmetry": "B1u (∥ c)", "relative_intensity": 0, "raman_active": false, "kinetic_energy": "H 90%", "motion": "turns H₂O groups"}, {"frequency_cm-1": 624, "symmetry": "B2u (∥ b)", "relative_intensity": 30, "raman_active": false, "kinetic_energy": "H 92%", "motion": "turns H₂O groups"}, {"frequency_cm-1": 629, "symmetry": "Au", "relative_intensity": null, "raman_active": false, "kinetic_energy": "H 93%", "motion": "turns H₂O groups"}, {"frequency_cm-1": 639, "symmetry": "B3g", "relative_intensity": null, "raman_active": true, "kinetic_energy": "H 92%", "motion": "turns H₂O groups"}, {"frequency_cm-1": 645, "symmetry": "B2g", "relative_intensity": null, "raman_active": true, "kinetic_energy": "H 93%", "motion": "turns H₂O groups"}, {"frequency_cm-1": 678, "symmetry": "B1g", "relative_intensity": null, "raman_active": true, "kinetic_energy": "H 93%", "motion": "turns H₂O groups"}, {"frequency_cm-1": 685, "symmetry": "B2u (∥ b)", "relative_intensity": 0, "raman_active": false, "kinetic_energy": "H 96%", "motion": "turns H₂O groups"}, {"frequency_cm-1": 687, "symmetry": "Ag", "relative_intensity": null, "raman_active": true, "kinetic_energy": "H 93%", "motion": "turns H₂O groups"}, {"frequency_cm-1": 687, "symmetry": "B3u (∥ a)", "relative_intensity": 1, "raman_active": false, "kinetic_energy": "H 95%", "motion": "turns H₂O groups"}, {"frequency_cm-1": 701, "symmetry": "B3g", "relative_intensity": null, "raman_active": true, "kinetic_energy": "H 96%", "motion": "turns H₂O groups"}, {"frequency_cm-1": 703, "symmetry": "B2g", "relative_intensity": null, "raman_active": true, "kinetic_energy": "H 97%", "motion": "turns H₂O groups"}, {"frequency_cm-1": 711, "symmetry": "Ag", "relative_intensity": null, "raman_active": true, "kinetic_energy": "H 97%", "motion": "turns H₂O groups"}, {"frequency_cm-1": 714, "symmetry": "Au", "relative_intensity": null, "raman_active": false, "kinetic_energy": "H 96%", "motion": "turns H₂O groups"}, {"frequency_cm-1": 735, "symmetry": "B1g", "relative_intensity": null, "raman_active": true, "kinetic_energy": "H 95%", "motion": "turns H₂O groups"}, {"frequency_cm-1": 736, "symmetry": "B1u (∥ c)", "relative_intensity": 0, "raman_active": false, "kinetic_energy": "H 95%", "motion": "turns H₂O groups"}, {"frequency_cm-1": 1624, "symmetry": "B3u (∥ a)", "relative_intensity": 1, "raman_active": false, "kinetic_energy": "H 93%", "motion": "bends H₂O groups"}, {"frequency_cm-1": 1625, "symmetry": "B1g", "relative_intensity": null, "raman_active": true, "kinetic_energy": "H 93%", "motion": "bends H₂O groups"}, {"frequency_cm-1": 1627, "symmetry": "Ag", "relative_intensity": null, "raman_active": true, "kinetic_energy": "H 93%", "motion": "bends H₂O groups"}, {"frequency_cm-1": 1627, "symmetry": "B2u (∥ b)", "relative_intensity": 0, "raman_active": false, "kinetic_energy": "H 93%", "motion": "bends H₂O groups"}, {"frequency_cm-1": 1627, "symmetry": "B3g", "relative_intensity": null, "raman_active": true, "kinetic_energy": "H 93%", "motion": "bends H₂O groups"}, {"frequency_cm-1": 1631, "symmetry": "B2g", "relative_intensity": null, "raman_active": true, "kinetic_energy": "H 93%", "motion": "bends H₂O groups"}, {"frequency_cm-1": 1633, "symmetry": "B1u (∥ c)", "relative_intensity": 11, "raman_active": false, "kinetic_energy": "H 93%", "motion": "bends H₂O groups"}, {"frequency_cm-1": 1650, "symmetry": "Au", "relative_intensity": null, "raman_active": false, "kinetic_energy": "H 93%", "motion": "bends H₂O groups"}, {"frequency_cm-1": 3381, "symmetry": "B1g", "relative_intensity": null, "raman_active": true, "kinetic_energy": "H 96%", "motion": "stretches O–H symmetrically"}, {"frequency_cm-1": 3409, "symmetry": "B1u (∥ c)", "relative_intensity": 2, "raman_active": false, "kinetic_energy": "H 96%", "motion": "stretches O–H"}, {"frequency_cm-1": 3432, "symmetry": "B3g", "relative_intensity": null, "raman_active": true, "kinetic_energy": "H 96%", "motion": "stretches O–H symmetrically"}, {"frequency_cm-1": 3469, "symmetry": "Au", "relative_intensity": null, "raman_active": false, "kinetic_energy": "H 96%", "motion": "stretches O–H symmetrically"}, {"frequency_cm-1": 3472, "symmetry": "B2g", "relative_intensity": null, "raman_active": true, "kinetic_energy": "H 96%", "motion": "stretches O–H symmetrically"}, {"frequency_cm-1": 3474, "symmetry": "Ag", "relative_intensity": null, "raman_active": true, "kinetic_energy": "H 96%", "motion": "stretches O–H"}, {"frequency_cm-1": 3474, "symmetry": "B3u (∥ a)", "relative_intensity": 81, "raman_active": false, "kinetic_energy": "H 96%", "motion": "stretches O–H"}, {"frequency_cm-1": 3487, "symmetry": "B2u (∥ b)", "relative_intensity": 5, "raman_active": false, "kinetic_energy": "H 94%", "motion": "stretches O–H"}, {"frequency_cm-1": 3502, "symmetry": "B1g", "relative_intensity": null, "raman_active": true, "kinetic_energy": "H 92%", "motion": "stretches O–H antisymmetrically"}, {"frequency_cm-1": 3505, "symmetry": "B3u (∥ a)", "relative_intensity": 76, "raman_active": false, "kinetic_energy": "H 93%", "motion": "stretches O–H antisymmetrically"}, {"frequency_cm-1": 3505, "symmetry": "Ag", "relative_intensity": null, "raman_active": true, "kinetic_energy": "H 93%", "motion": "stretches O–H antisymmetrically"}, {"frequency_cm-1": 3510, "symmetry": "B2u (∥ b)", "relative_intensity": 3, "raman_active": false, "kinetic_energy": "H 94%", "motion": "stretches O–H"}, {"frequency_cm-1": 3518, "symmetry": "B3g", "relative_intensity": null, "raman_active": true, "kinetic_energy": "H 92%", "motion": "stretches O–H antisymmetrically"}, {"frequency_cm-1": 3529, "symmetry": "B1u (∥ c)", "relative_intensity": 100, "raman_active": false, "kinetic_energy": "H 93%", "motion": "stretches O–H antisymmetrically"}, {"frequency_cm-1": 3540, "symmetry": "B2g", "relative_intensity": null, "raman_active": true, "kinetic_energy": "H 92%", "motion": "stretches O–H antisymmetrically"}, {"frequency_cm-1": 3554, "symmetry": "Au", "relative_intensity": null, "raman_active": false, "kinetic_energy": "H 93%", "motion": "stretches O–H antisymmetrically"}]}}, "structure": {"cell": {"a": 8.953, "b": 7.286, "c": 11.382}, "sites": [["Cs", "4d", 0.25, 0, 0.1465], ["Fe", "4c", 0, 0.4727, 0.25], ["O", "8f", 0.0688, 0.3141, 0.867], ["H", "8f", 0.0214, 0.3132, 0.9443], ["H", "8f", 0.1764, 0.3063, 0.881], ["Cl", "4e", 0.25, 0.5, 0.1512], ["Cl", "8f", 0.088, 0.2322, 0.3896]], "relaxed_in": "r²SCAN+U (U = 2.5 eV on Fe)", "starting_structure": "a measured one, of the deuterated compound, from the Crystallography Open Database"}, "ground_state": {"method": "r²SCAN+U", "program": "dft", "energy_above_hull_meV_per_atom": 0, "magnetic_order": "antiferromagnetic"}, "notes_on_the_results": {"notes": ["The field's k-mesh was a little too coarse. So HSE06's response is corrected by half of the change that PBEsol+U shows from that mesh to a converged one, since HSE06's electronic permittivity changed by about that share in our tests. Uncorrected, the mean electronic permittivity is 2.68. In our tests HSE06's electronic permittivity was 5% below the measured one in MnO, and 7 to 25% below PBEsol+U's in four oxides.", "The second strongest line, at 3474 cm⁻¹, is 81% as strong as the strongest, so a small error could make them change places. No line or strength counts as a value, since the structure is unstable.", "The Born charges, as means over directions and each element's atoms, are 1.32 for Cs, 2.18 for Fe, −1.11 for O, 0.59 for H and −1.21 for Cl. A line's dipole needn't follow from the mean Born charges, since their principal values run from −1.51 to −0.67 for O, from 0.26 to 1.19 for H and from −1.65 to −0.87 for Cl.", "An imaginary frequency means that in r²SCAN+U the crystal would distort along that vibration. Moving the atoms along the vibration at 85i cm⁻¹ would lower the space group to Pcc2."]}, "run_times": {"this_property": ["r²SCAN+U finite-difference Γ-point phonons with their ground state (44 atoms, 18 k-points, spin-polarised): 1.8 h on 16 vCPUs (AMD EPYC).", "r²SCAN+U single point with Berry-phase polarisation, 34 runs (44 atoms, 24 k-points, spin-polarised): 35 s to 2.1 min each on 16 vCPUs (AMD EPYC), summing to 58 min.", "HSE06 single point (44 atoms, 4 k-points, spin-polarised): 7.8 min on 16 vCPUs (AMD EPYC).", "HSE06 DFPT permittivity and Born charges with their ground state, stopped by an error (44 atoms, 4 k-points, spin-polarised): 24 min on 32 vCPUs (AMD EPYC).", "HSE06 DFPT permittivity and Born charges with their ground state (44 atoms, 4 k-points, spin-polarised): 71 min on 32 vCPUs (AMD EPYC).", "PBEsol+U single point, 2 runs (44 atoms, 18 k-points, spin-polarised): 59 to 65 s each on 4 vCPUs (AMD EPYC).", "PBEsol+U single point (44 atoms, 72 k-points, spin-polarised): 46 s on 16 vCPUs (AMD EPYC).", "PBEsol+U search for the lowest filling of the orbitals (44 atoms, 4 k-points, spin-polarised, light settings): 79 s on 4 vCPUs (AMD EPYC).", "PBEsol+U single point with band energies, 2 runs (44 atoms, 72 k-points, spin-polarised): 59 s (bands at 16 k-points) and 79 s (bands at 44 k-points) on 16 vCPUs (AMD EPYC).", "PBEsol+U DFPT permittivity and Born charges with their ground state, 2 runs (44 atoms, spin-polarised): 3.8 min (4 k-points) and 9.8 min (18 k-points, 4×4×4 k-mesh for the field's response in a reduced basis) on 16 vCPUs (AMD EPYC).", "Together these used 102 vCPU-hours."]}}